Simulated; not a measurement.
{"formula": "ZnCr2O4", "space_group": "Fd-3m", "property": "the optical frequencies, with the atoms that move in each", "method": {"name": "lattice dynamics at Γ, starting from the crystal as relaxed in r²SCAN+D3", "program": "our DFT code", "run_in": "r²SCAN+D3", "as_run": ["Our DFT code calculated the vibrations at Γ from displacements in r²SCAN+D3, for the relaxed crystal, in its magnetic order and averaged over that order's domains."], "in_general": "The harmonic frequencies at the zone centre of the primitive cell are calculated in the ground state's own method and magnetic order, for a metal or an insulator. They leave out the longitudinal shift, anharmonicity and the rest of the zone, so they can't show that a crystal is stable. Against 15 or more crystals' measurements, r²SCAN's and HSE06's highest frequency was typically 2 or 3% off, more if soft. Our DFT code gives the force constants, or VASP the forces on displaced atoms, from which our own scripts take them. The scripts impose the crystal's symmetry and the acoustic sum rule, and find the modes."}, "notes": ["Our DFT code calculated the vibrations at Γ from displacements in r²SCAN+D3, for the relaxed crystal, in its magnetic order and averaged over that order's domains."], "values": {"lowest_optical_vibration_at_Γ_in_cm⁻¹": 182, "highest_vibration_at_Γ_without_the_longitudinal_shift_in_cm⁻¹": 695}, "structure": {"origin_choice": 2, "cell": {"a": 8.294}, "sites": [["Zn", "8a", 0.125, 0.125, 0.125], ["Cr", "16d", 0.5, 0.5, 0.5], ["O", "32e", 0.261, 0.261, 0.261]], "relaxed_in": "r²SCAN+D3", "starting_structure": "a measured one from the Crystallography Open Database"}, "notes_on_the_results": {"notes": ["Optical vibrations at Γ in cm⁻¹, each with the element that has the largest share of its kinetic energy: 182 (×3, 55% Zn), 185 (×3, 95% Zn), 207 (×3, 79% Cr), 306 (×2, 97% Cr), 362 (×3, 70% Cr), 437 (×3, 100% O), 447 (92% Cr), 457 (×2, 100% O), 465 (×3, 79% O), 491 (×3, 66% O), 493 (×2, 97% O), 514 (×3, 96% O), 610 (×3, 99% O), 616 (×3, 78% O), 664 (92% O), 695 (100% O). In a polar crystal these are the transverse frequencies.", "Each element's frequency in cm⁻¹, if one of its atoms moved in every primitive cell, all in step, with the other atoms held, as a root mean square over sites and directions: Zn 212, Cr 347 and O 509. The root mean square of all the frequencies at Γ, with the three acoustic ones as zero, is 435 cm⁻¹."]}, "run_times": {"this_calculation": ["Our DFT code, r²SCAN+D3 finite-difference Γ-point phonons with their ground state (28 atoms, 64 k-points, spin-polarised): 14 min on 16 vCPUs (Intel Xeon)."]}}